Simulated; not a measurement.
{"formula": "Ca2B2O5", "space_group": "P2_12_12_1", "property": "surface energy and band edges", "of": {"face": "(1 0 0)", "termination": "CaO2 (out of Ca2BO4), with B at 0.21 Å, half a plane of O at 0.73 Å, BO (out of Ca2BO4) at 1.42 Å, Ca2O3 (out of Ca2BO4) at 1.78 Å, B at 1.98 Å, half a plane of O at 2.50 Å, CaBO2 (out of Ca2BO4) at 3.19 Å and Ca2BO4 at 3.56 Å beneath it as cut"}, "method": {"name": "r²SCAN on a slab, with HSE06 for the band edges that are marked so", "program": "dft", "known_error": "In our tests on ten faces, ionisation energies were on average 0.4 eV off in HSE06 and 0.8 in r²SCAN, and up to 1.1 and 1.7 too low (MgO), and seven faces' affinities 0.3 and 0.4 eV off on average, and up to 0.9 and 1.2; the surface energy is untested."}, "notes": ["The band edges are the crystal's own, and leave out the face's states in the gap.", "The cut isn't flat, but goes round some atoms.", "The cut breaks 13.1 Ca–O (2.31 to 2.43 Å) bonds per nm², for the two new faces together.", "The slab is bare and stoichiometric. A learned potential (PET-OMat) chose its cut and starting positions, from which r²SCAN relaxed it, with its middle held. A reconstruction may have been missed.", "The remaining notes are on the crystal's structure and ground state.", "The gap in r²SCAN is typically 20 to 30% too narrow, by our tests."], "caution": "Some of these results are doubtful; see the notes after them.", "values": {"surface_energy_J_per_m2": 0.69, "ionisation_energy_eV": 5.81, "electron_affinity_eV": 0.41, "ionisation_energy_hse06_eV": 6.64, "electron_affinity_hse06_eV": 0.09, "gap_at_face_eV": 4.65, "filled_surface_states_above_valence_top_eV": 0.26, "empty_surface_states_below_conduction_bottom_eV": 0.5, "tensile_surface_stress_averaged_over_directions_N_per_m": 0.3, "outer_atoms_move_out_from_slab_middle_A": {"O": -0.04, "Ca": -0.14}}, "structure": {"cell": {"a": 3.545, "b": 6.342, "c": 19.217}, "sites": [["Ca", "4a", 0.2045, 0.1988, 0.2893], ["Ca", "4a", 0.2027, 0.058, 0.5619], ["B", "4a", 0.1439, 0.4984, 0.5825], ["B", "4a", 0.1845, 0.2841, 0.8437], ["O", "4a", 0.0019, 0.2019, 0.9039], ["O", "4a", 0.1879, 0.5154, 0.3523], ["O", "4a", 0.2007, 0.4422, 0.5153], ["O", "4a", 0.2072, 0.3596, 0.635], ["O", "4a", 0.2094, 0.1745, 0.7832]], "relaxed_in": "r²SCAN", "starting_structure": "a measured one from the Crystallography Open Database", "slab": {"atoms": 180, "thickness_A": 17.7, "surface_cell": {"a": 6.34, "b": 19.22, "gamma": 90.0}}}, "ground_state": {"method": "r²SCAN", "program": "dft", "energy_above_hull_meV_per_atom": 0, "magnetic_order": "none"}, "notes_on_the_results": {"notes": ["The lowest of the face's empty states lies only 0.91 eV under the vacuum level, and so may reach well outside the face.", "The gap at the face isn't converged with thickness: a thinner slab's is at most 4.12 eV.", "The surface stress isn't converged with thickness: a thinner slab gives 0.6 N/m.", "Another cut of this face gives 0.81 J/m²."]}, "run_times": {"this_property": ["The learned potential PET-OMat, first guess at the structure, which DFT may not use (36 atoms): 15 s on 4 vCPUs (AMD EPYC).", "The learned potential PET-OMat, screening and relaxations of candidate slabs, 4 runs: from 2.6 min (at most 128 atoms, 1 face) to 18 min (at most 200 atoms, 6 faces) on 16 vCPUs, summing to 33 min.", "r²SCAN relaxation in a fixed cell, 8 runs (cell with vacuum): from 17 s (36 atoms, 15 k-points, 6 steps) to 1.7 min (216 atoms, 3 k-points, 4 steps) on 16 vCPUs (AMD EPYC), summing to 8.5 min.", "r²SCAN single point, 12 runs: from 16 s (36 atoms, 56 k-points) to 2.9 min (180 atoms, 8 k-points, cell with vacuum) on 16 vCPUs (AMD EPYC), summing to 13 min.", "r²SCAN single point, 3 runs (36 atoms): from 19 s (8 k-points, cell with vacuum) to 47 s (48 k-points) on 4 vCPUs (AMD EPYC), summing to 96 s.", "r²SCAN single point with band energies, 4 runs (cell with vacuum): from 76 s (72 atoms, 24 k-points, bands at 28 k-points) to 5.4 min (180 atoms, 8 k-points, bands at 10 k-points) on 16 vCPUs (AMD EPYC), summing to 17 min.", "r²SCAN single point with band energies, 2 runs (36 atoms, 18 k-points, bands at 1 k-point): 20 s each on 4 vCPUs (AMD EPYC).", "HSE06 single point with band energies (36 atoms, 18 k-points, bands at 1 k-point): 27 s on 16 vCPUs (AMD EPYC).", "HSE06 single point, 4 runs (cell with vacuum): from 37 s (36 atoms, 8 k-points) to 2.8 min (144 atoms, 2 k-points) on 16 vCPUs (AMD EPYC), summing to 7.0 min.", "Together these used 21 vCPU-hours.", "These runs were for 4 cuts of its faces together."]}}